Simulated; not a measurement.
{"formula": "BaYCoMnO5", "space_group": "Cm", "property": "lattice thermal conductivity", "of": {"temperature_K": 600}, "method": {"name": "the phonons' Boltzmann equation with three-phonon, four-phonon and isotope scattering but none by electrons or spins, and wave-like tunnelling between branches, on forces from r²SCAN+U", "program": "The DFT code, phono3py 4.13 and FourPhonon 1.3, with our own scripts for the force constants", "known_error": "Our test against measurement left out runs that failed such a check."}, "notes": ["The crystal is taken as perfectly ordered, and any mixing of its elements on one kind of site, as in a solid solution, would usually lower the conductivity, and greatly if their masses differ widely.", "The supercells' electrons are smeared by 0.2 eV, which weakens any anomaly that comes from the Fermi surface.", "Wavevectors q are in the reciprocal axes of the conventional cell.", "The remaining notes are on the crystal's structure and ground state.", "r²SCAN+U can choose the wrong magnetic order, or give one to a crystal that really has none.", "With a U, an order of the d orbitals can distort a crystal far more than it really does."], "caution": "Some of these results are doubtful; see the notes after them.", "structure": {"cell": {"a": 5.522, "b": 5.503, "c": 7.591, "beta": 90.04}, "sites": [["Ba", "2a", 0, 0, 0], ["Y", "2a", 0.004, 0, 0.5176], ["Co", "2a", 0.5017, 0, 0.7463], ["Mn", "2a", 0.5031, 0, 0.2763], ["O", "2a", 0.5051, 0, 0.0122], ["O", "4b", 0.2533, 0.25, 0.3235], ["O", "4b", 0.2548, 0.2496, 0.6945]], "relaxed_in": "r²SCAN+U (U = 2.3 eV on Co and 1.7 eV on Mn)", "starting_structure": "a calculated one from the Materials Project"}, "values": {"conductivity_W_per_m_K": null}, "ground_state": {"method": "r²SCAN+U", "program": "dft", "energy_above_hull_meV_per_atom": 39, "magnetic_order": "ferrimagnetic", "kind_of_order_is_decided_in_this_method": false}, "notes_on_the_results": {"notes": ["Those differ slightly, which adds to the error of any difference between the runs, and can by itself fail a check.", "The conductivity isn't settled, since the fitted force constants miss the cubic forces by 26.5%, where the limit is 25%. That is a failure of the fit, which in a magnet or a metal can come of the electrons changing their state as the atoms move.", "Its phonons' widths are on average 8.4% of their frequencies, where we trust this perturbation theory only up to 8%. The solution itself came to 2.19 W/(m K), as a mean over directions. That and the figures below may be far off, and count as no values. In our tests, crystals that were too anharmonic mostly came out at 0.4 to 0.9 times their measured conductivities, but CuI at 4 times. The force constants were fitted to the forces in 78 randomly displaced supercells, without the long-range forces of Born charges, which need a gap.", "By direction, the solution came to 2.41 W/(m K) along a, 2.46 along b and 1.70 along c.", "The forces are those of the ferrimagnetic state that was calculated, at 0 K. Its spins or orbitals then have less symmetry than the crystal, so the fit averages the force constants over their domains, and misses the harmonic forces by 3.5%. Heat that the spins carry is left out, and so is their scattering of phonons. That scattering would lower the lattice's part, above all where the spins are disordered. In r²SCAN+U the crystal has no gap, or one of under 0.1 eV. Heat that electrons carry, which is most of a good metal's, is left out, and so is their scattering of phonons. In our test, InAs, InSb and black phosphorus, whose calculated gaps are under 0.1 eV, came within 13% of their measured conductivities. Cu, TiC and θ-TaN came within 15% of the lattice's part in published calculations that have that scattering, but W was 4 times as high. Al was about 2 to 3.5 times as high as published even without it. TiN, HfN, TaC and NbC, which were checked for their high values, were 4 to 9 times as high as published lattice parts.", "The heat capacity is 3.09 MJ/(m³ K). In displacements as large as classical thermal motion's, the cubic forces are 29% of the harmonic ones. The strongest bonds set that figure, which says little of a loosely held atom. Over all the modes, most of which carry little heat, the phonons' widths are on average 8.4% of their frequencies. Four-phonon collisions make 9% of the scattering of those that carry the heat.", "Half of the heat is carried by phonons below 66 cm⁻¹, and nine tenths below 293, in a spectrum that reaches 531. Half is carried by free paths of over 5.4 nm, in modes that hold 1.1% of the heat capacity. Half is carried by phonons that are faster than 2.9 km/s, and half by those that live longer than 2.5 ps. These medians follow whichever modes still carry the heat, so more scattering can raise them.", "By frequency, in steps of 50 cm⁻¹ from zero, the shares of the heat are 32, 28, 12, 7, 7, 3, 2, 2 and 2%, with 3% above 450. By branch, counted from the lowest at each wavevector, the first 6 carry 14, 24, 20, 5, 4 and 5%, and the other 21 together 27%.", "These are the 8 modes with the largest shares of the heat on this mesh of 1,134 wavevectors, each with its number of equivalent wavevectors, its frequency, speed and lifetime, and their joint share: branch 3 at q = (0, 0, 1/7), ×2, 34 cm⁻¹, 5.2 km/s, 16 ps, 3.0%; branch 3 at q = (1/9, 0, 0), ×2, 49 cm⁻¹, 6.7 km/s, 7.9 ps, 2.7%; branch 3 at q = (0, 1/9, 0), ×2, 49 cm⁻¹, 6.8 km/s, 7.6 ps, 2.6%; branch 2 at q = (1/9, 1/9, 0), ×4, 41 cm⁻¹, 3.9 km/s, 11 ps, 2.2%; branch 3 at q = (0, 1/9, 1/7), ×4, 54 cm⁻¹, 5.8 km/s, 5.2 ps, 2.2%; branch 2 at q = (0, 0, 1/7), ×2, 21 cm⁻¹, 3.3 km/s, 23 ps, 1.8%; branch 2 at q = (0, 1/9, 1/7), ×4, 34 cm⁻¹, 3.5 km/s, 11 ps, 1.7%; branch 2 at q = (0, 1/9, 0), ×2, 20 cm⁻¹, 3.0 km/s, 24 ps, 1.6%. The modes nearest Γ also stand for the longer waves that the mesh misses, so their shares, and those of the lowest frequencies, depend on the mesh.", "It would be 7% higher without four-phonon scattering, the same with one isotope of each element, and the same by relaxation times, which treat every collision as resisting the flow. Tunnelling between modes gives 27% of it, or 0.60 W/(m K), which is left out of the shares of the heat above. Our own correction for the longest sound waves, which phono3py's mesh samples poorly, gives 9% of the conductivity. In grains of 100 nm, whose walls scatter every phonon, it is 1.95 W/(m K), or 89% as much. That includes 0.60 W/(m K) of tunnelling, which was calculated again with the walls' scattering added to the modes' widths. Of the heat in those grains, tunnelling aside, half is carried below 87 cm⁻¹ and nine tenths below 319, and the lowest three branches carry 52%. With tunnelling, the conductivity within such a grain is 2.19 W/(m K) along a, 2.23 along b and 1.44 along c. Tunnelling isn't calculated again for the mean values without four-phonon scattering and with one isotope of each element, but is held at 0.60 W/(m K).", "By the fitted force constants, the lowest optical mode at Γ is 92 cm⁻¹, moving the atoms mostly along a, with 62% of its kinetic energy on Ba and 26% on Y; and the lowest mode of the waves that double the cell, at q = (0, 0, 1/2), is 56 cm⁻¹, moving the atoms mostly along b, with 75% of its kinetic energy on Ba and 10% on O. A mode can be low because its atoms are heavy, so these shares needn't show which atom is held most loosely.", "At 600 K its phonons are strongly damped. Heat then also shifts their frequencies, which is left out, and can change the value by a third or more.", "A separate calculation of its harmonic spectrum, by frozen waves, found no imaginary mode at its own wavevectors.", "The remaining notes are on the crystal's structure and ground state.", "The crystal's structure is within 0.1 Å of space group P4mm.", "The crystal's relaxation began in space group Pm with 18 atoms in the primitive cell, and ended within 0.03 Å of the higher symmetry of space group Cm.", "Another structure of this formula, one from the Materials Project in space group P4/nmm, lies 30 meV per atom below the crystal.", "The crystal comes out as a metal with its U, which suits insulators: a U favours moments, and an order of charges or orbitals that would open a gap can be missed."]}, "run_times": {"this_property": ["Drawing of randomly displaced supercells: 2 s on 4 vCPUs (Intel Xeon).", "r²SCAN+U single point, 77 runs (spin-polarised): from 80 s (54 atoms, 3×3×3 k-mesh) to 44 min (90 atoms, 40 k-points) on 16 vCPUs, summing to 13 h.", "r²SCAN+U single point, with its SCF unconverged, 5 runs (spin-polarised): from 33 min (72 atoms, 3×3×3 k-mesh) to 2.2 h (90 atoms, 3×3×3 k-mesh) on 16 vCPUs, summing to 6.1 h.", "r²SCAN+U single point, 5 runs (spin-polarised): from 73 min (90 atoms, 18 k-points) to 3.1 h (90 atoms, 3×3×3 k-mesh) on 32 vCPUs (Intel Xeon), summing to 11 h.", "phono3py and FourPhonon, phonon Boltzmann transport with three-phonon scattering and randomly sampled four-phonon processes, after a fit of force constants to given forces (9 atoms, 1,134 three-phonon q-points): 8.0 min on 16 vCPUs (AMD EPYC).", "Together these used 660 vCPU-hours."]}}